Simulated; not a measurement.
{"formula": "K2RuCl6", "space_group": "C2/m", "property": "Bader charges", "method": {"name": "r²SCAN+rVV10, with Bader's analysis of the density", "program": "our DFT code", "known_error": "In our tests on over 100 crystals, our DFT code's and VASP's mean charges of an element differed by 0.01 e in the median, and by about 0.3 e at most, in perchlorates, where our DFT code's match a calculation with all the electrons."}, "notes": ["Sites are numbered by element in the order of the structure's list, and are given only where an element's atoms differ by 0.05 e or more.", "A Bader charge is not an oxidation state: in a salt it's usually smaller, and in an alloy it also counts how the atoms share the space.", "Our own script averages the atoms' charges, and gives any maximum of the density on a bond between two like atoms of a non-metal or metalloid to those atoms.", "The remaining notes are on the crystal's structure and ground state.", "Without a U, the gap in r²SCAN+rVV10 of a compound with moments on an open d shell can be several times too narrow.", "r²SCAN+rVV10 can choose the wrong magnetic order, or give one to a crystal that really has none."], "caution": "The crystal's structure or ground state is in some doubt; see the notes after the results.", "values": {"mean_charges_e": {"K": 0.88, "Ru": 1.42, "Cl": -0.53}, "charges_of_unlike_sites_e": {"Cl1": -0.49, "Cl2": -0.48, "Cl3": -0.55, "Cl4": -0.55}, "mean_basin_volumes_Å3": {"K": 20.9, "Ru": 12.4, "Cl": 28.4}}, "structure": {"cell": {"a": 11.552, "b": 6.974, "c": 11.492, "beta": 104.25}, "sites": [["K", "4i", 0.1192, 0, 0.3707], ["K", "4i", 0.3785, 0, 0.1277], ["Ru", "4i", 0.2512, 0, 0.7492], ["Cl", "4i", 0.1099, 0, 0.8598], ["Cl", "4i", 0.3929, 0, 0.6398], ["Cl", "8j", 0.1411, 0.2623, 0.1239], ["Cl", "8j", 0.1429, 0.2375, 0.623]], "relaxed_in": "r²SCAN+rVV10", "starting_structure": "a calculated one from the Materials Project"}, "ground_state": {"method": "r²SCAN+rVV10", "program": "our DFT code", "energy_above_hull_meV_per_atom": 0, "magnetic_order": "antiferromagnetic"}, "notes_on_the_results": {"notes": ["The remaining notes are on the crystal's structure and ground state.", "The crystal's relaxation began in space group Fm-3m with 9 atoms in the primitive cell, and didn't keep that symmetry.", "The ground state leaves out spin–orbit coupling, which is strong on Ru, and can change or remove the moments, and with them the order and any gap."]}, "run_times": {"this_property": ["Our DFT code, r²SCAN+rVV10 single point with Bader charges (36 atoms, 64 k-points, spin-polarised): 9.7 min on 16 vCPUs (AMD EPYC)."]}}